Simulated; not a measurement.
{"material": "amorphous As₃₈Ge₂₂Te₄₀", "family": "selector and phase-change alloys", "design": {"base": "As", "second": "Ge", "second_percent": 22, "third": "Te", "third_percent": 40, "fourth": null, "fourth_percent": 0}, "nominal_atomic_percent": {"As": 38.0, "Ge": 22.0, "Te": 40.0}, "method": "One cell of this glass, which learned potentials quenched from the melt and DFT then relaxed. One cell's values scatter about the glass's. The melts were cooled under a load, which was chosen to bring six trial glasses near their measured densities. So fast a quench leaves more disorder than a real glass has, and the composition may really crystallise or unmix. VASP then calculated the cells in r²SCAN+rVV10 at one k-point, without spin. A cell counts as relaxed if no force is over 0.15 eV/Å. A learned potential proposes how the ions follow a strain or a field, and directions in which it slides are pinned. That can leave one cell's modulus a fifth too high. The moduli are Voigt's averages, an upper bound. Neighbours are counted within 0.4 Å of the sum of their covalent radii but not across four-membered rings, and their means are over the atoms. The mean bond length averages each kind of bond's median. The formation energy is from the elements' crystals and molecules, whose runs had their own cutoff and k-meshes, with no correction. The electrons' responses are plain r²SCAN's. The spectrum is of independent electrons on a finer mesh, with the empty bands raised by HSE06's shift. Tauc's line is fitted where α is 100,000 to 400,000 per cm. The index is at 1550 nm, from that spectrum alone. The index leaves out the defects' absorption, below the Tauc gap or under 0.25 eV in r²SCAN. A nearly gapless cell's index can be a fifth from the others'.", "check_against_measurements": {"summary": "Against measurements on chalcogenide films and glasses, this method's mean error, and its root-mean-square error in a change, were: density 3% low and 4% (32 cases, and 1 with no value); Young's modulus 14% low and 20% (32 cases); index 7% high and 11% (18 cases); dielectric constant κ 4% high and 24% (8 cases, and 2 with no value); Tauc gap 22% low and 29% (27 cases). Over amorphous materials of all sorts, they were 1% high and 2% for 50 bond lengths, and 1% high and 13% for 53 coordination numbers. Between like materials the Tauc gap did no better than predicting no change. There were too few cases to judge dielectric constant κ. No formation energy or thermal conductivity was compared.", "properties": {"density": {"bar": "met", "least_change_taken_as_resolved": "10%"}, "Young's modulus": {"bar": "missed, with an error in a change of 20%, against a bar of 13% and 44% for predicting no change", "least_change_taken_as_resolved": "22%"}, "refractive index": {"bar": "missed, with an error in a change of 11%, against a bar of 3.5% and 22% for predicting no change", "least_change_taken_as_resolved": "13%"}, "mean bond length": {"bar": "missed, with an error in a change of 2.7% among films, against a bar of 2% and 22% for predicting no change", "least_change_taken_as_resolved": "4%"}, "mean coordination number": {"bar": "missed, with an error in a change of 13% (15% among films), against a bar of 10% and 69% for predicting no change", "least_change_taken_as_resolved": "17%"}}, "failed": {"Tauc gap, between like materials": "an error in a change of 29%, against a bar of 9% and 24% for predicting no change"}}, "atoms_in_the_cell": {"As": 38, "Ge": 22, "Te": 40}, "density_g_per_cm3": 5.297, "youngs_modulus_gpa": 23.12, "mean_coordination": 2.82, "mean_bond_length_angstrom": 2.588, "formation_energy_ev_per_atom": 0.088, "static_dielectric_constant": 22.93, "refractive_index": 4.504, "tauc_gap_ev": 0.554, "bulk_modulus_gpa": 20.089, "shear_modulus_gpa": 8.837, "electronic_dielectric_constant": 15.219, "hse06_gap_between_levels_at_gamma_ev": 0.684, "failures": [], "structure_from_the_learned_potential": {"cubic_cell_side_angstrom": 14.417, "positions_angstrom": {"As": [[11.743, 0.496, 10.778], [10.166, 11.29, 1.96], [1.602, 11.723, 7.408], [8.657, 6.99, 3.321], [0.165, 6.223, 1.243], [10.816, 1.661, 1.238], [11.652, 10.41, 3.749], [5.027, 8.887, 14.053], [1.645, 8.559, 12.793], [8.439, 0.63, 8.507], [11.078, 10.921, 9.588], [7.724, 0.172, 10.855], [9.169, 7.481, 10.251], [2.622, 5.95, 1.188], [6.56, 10.524, 2.352], [11.956, 6.66, 2.663], [7.898, 3.085, 8.288], [13.956, 7.976, 14.037], [11.974, 4.52, 3.925], [7.276, 13.943, 6.494], [12.501, 11.535, 13.112], [7.326, 9.762, 0.106], [13.094, 7.451, 10.205], [13.561, 9.743, 2.28], [2.781, 1.475, 6.423], [0.078, 2.769, 2.091], [12.699, 11.568, 6.684], [2.94, 4.727, 6.934], [8.649, 12.498, 11.733], [0.252, 12.514, 5.477], [10.686, 8.171, 4.133], [0.023, 4.152, 4.211], [7.763, 9.317, 11.073], [5.505, 12.675, 1.78], [6.846, 8.065, 4.615], [8.615, 11.163, 9.666], [4.316, 9.518, 1.937], [14.147, 7.552, 3.299]], "Ge": [[6.114, 10.117, 7.208], [5.091, 7.459, 2.979], [4.178, 10.996, 13.144], [2.726, 4.445, 9.476], [9.293, 13.093, 3.472], [5.718, 3.965, 4.201], [11.089, 12.61, 11.415], [2.699, 14.32, 13.747], [2.877, 0.664, 4.039], [4.454, 6.624, 7.343], [3.321, 13.458, 6.963], [8.131, 7.543, 0.922], [0.47, 2.436, 12.032], [0.752, 12.556, 11.731], [11.147, 8.815, 10.889], [2.329, 3.489, 1.264], [9.631, 1.325, 11.932], [9.187, 3.764, 12.254], [11.325, 7.741, 6.485], [5.834, 9.144, 9.569], [13.518, 3.842, 8.226], [13.818, 6.287, 12.253]], "Te": [[2.987, 14.023, 11.083], [1.979, 5.989, 12.138], [1.045, 2.157, 9.463], [0.48, 9.327, 10.522], [4.321, 2.029, 2.271], [10.818, 9.46, 13.396], [3.013, 6.155, 3.817], [6.569, 3.692, 12.306], [3.736, 8.992, 6.469], [3.964, 10.762, 10.543], [8.973, 11.991, 5.825], [0.86, 5.957, 7.966], [5.709, 2.857, 9.769], [5.596, 13.176, 13.616], [12.186, 12.727, 1.033], [9.137, 0.143, 14.228], [14.003, 2.298, 6.025], [9.176, 8.452, 7.728], [14.124, 0.263, 13.263], [5.191, 6.646, 9.834], [5.351, 2.186, 6.36], [1.8, 11.494, 14.127], [2.864, 2.778, 13.195], [8.285, 2.927, 4.268], [0.664, 0.311, 2.722], [7.132, 0.029, 2.852], [11.134, 0.521, 3.624], [9.708, 6.44, 13.585], [5.573, 12.726, 8.247], [6.182, 5.787, 1.266], [11.329, 5.14, 6.405], [1.156, 10.951, 3.531], [14.031, 12.9, 8.653], [3.937, 12.725, 4.534], [13.584, 9.071, 6.785], [12.805, 3.924, 12.654], [9.833, 4.058, 9.719], [6.704, 5.893, 6.13], [10.996, 0.301, 8.235], [9.129, 3.653, 1.742]]}}, "structure_relaxed_by_dft": {"cubic_cell_side_angstrom": 14.412, "positions_angstrom": {"As": [[11.919, 0.309, 10.759], [10.112, 11.304, 1.945], [1.582, 11.735, 7.343], [8.503, 7.086, 3.295], [0.174, 6.182, 1.215], [10.86, 1.782, 1.296], [11.6, 10.383, 3.739], [5.076, 9.046, 14.038], [1.529, 8.672, 12.639], [8.534, 0.528, 8.529], [10.957, 10.773, 9.559], [7.87, 0.191, 10.932], [8.95, 7.387, 10.384], [2.643, 5.954, 1.28], [6.506, 10.66, 2.438], [11.902, 6.613, 2.6], [7.996, 3.007, 8.229], [13.96, 7.927, 13.976], [12.017, 4.43, 3.823], [7.274, 13.852, 6.504], [12.58, 11.418, 13.075], [7.304, 10.033, 0.155], [12.945, 7.42, 10.105], [13.519, 9.759, 2.254], [2.844, 1.425, 6.41], [0.11, 2.747, 2.006], [12.686, 11.519, 6.601], [2.859, 4.572, 6.992], [8.707, 12.47, 11.78], [0.25, 12.522, 5.402], [10.632, 8.127, 4.091], [0.074, 4.088, 4.183], [7.634, 9.296, 11.205], [5.545, 12.855, 1.86], [6.757, 8.152, 4.723], [8.515, 11.093, 9.734], [4.303, 9.632, 1.922], [14.074, 7.51, 3.257]], "Ge": [[6.029, 9.963, 7.321], [5.041, 7.55, 3.034], [4.178, 11.162, 13.146], [2.452, 4.228, 9.449], [9.336, 13.092, 3.517], [5.768, 3.979, 4.297], [11.139, 12.473, 11.399], [2.902, 0.063, 13.883], [2.924, 0.618, 4.013], [4.331, 6.533, 7.485], [3.373, 13.405, 6.927], [8.038, 7.765, 0.915], [0.576, 2.435, 12.02], [0.911, 12.686, 11.796], [10.996, 8.699, 10.91], [2.379, 3.49, 1.236], [9.901, 1.296, 11.881], [9.574, 3.749, 12.137], [11.278, 7.714, 6.472], [5.689, 9.071, 9.706], [13.356, 3.657, 8.124], [13.794, 6.28, 12.126]], "Te": [[3.117, 14.196, 11.191], [1.949, 6.257, 11.713], [0.901, 1.964, 9.4], [0.117, 9.468, 10.52], [4.345, 2.065, 2.298], [10.97, 9.292, 13.449], [2.987, 6.199, 3.857], [6.874, 3.823, 12.256], [3.573, 8.885, 6.627], [3.876, 10.809, 10.563], [8.899, 11.843, 5.79], [0.679, 5.805, 7.828], [5.889, 2.915, 9.813], [5.618, 13.361, 13.629], [12.208, 12.576, 1.014], [9.292, 0.234, 14.236], [13.946, 2.179, 5.887], [9.104, 8.407, 7.795], [14.137, 0.309, 13.276], [5.193, 6.534, 9.956], [5.392, 2.108, 6.362], [1.846, 11.67, 14.208], [3.027, 2.904, 13.133], [8.368, 3.078, 4.441], [0.728, 0.302, 2.636], [7.245, 0.133, 2.924], [11.171, 0.55, 3.627], [9.453, 6.48, 13.606], [5.588, 12.64, 8.292], [6.11, 5.968, 1.24], [11.247, 5.087, 6.245], [1.155, 10.821, 3.581], [13.941, 12.865, 8.582], [3.988, 12.635, 4.472], [13.578, 9.031, 6.657], [12.852, 3.898, 12.599], [9.98, 4.058, 9.503], [6.614, 5.95, 6.252], [11.084, 0.239, 8.182], [9.072, 3.696, 1.836]]}}, "run_times": ["melt and quench on a learned NEP in LAMMPS, and an anneal on PET-MAD-S 1.6, 6 runs (100 atoms): 769 to 1,547 s each on 4 vCPUs (AMD EPYC, Intel Xeon).", "r²SCAN+rVV10 relaxation in VASP, 6 runs (100 atoms): 357 to 1,371 s each on 16 vCPUs (AMD EPYC, Intel Xeon).", "r²SCAN response to a field in VASP, 4 runs (100 atoms): 1,432 to 3,310 s each on 16 vCPUs (AMD EPYC, Intel Xeon).", "r²SCAN+rVV10 force constants in VASP, 4 runs (100 atoms): 631 to 1,689 s each on 16 vCPUs (AMD EPYC).", "r²SCAN+rVV10 elastic constants in VASP, 6 runs (100 atoms): 750 to 1,294 s each on 16 vCPUs (AMD EPYC, Intel Xeon).", "HSE06 levels in VASP, 4 runs (100 atoms): 209 to 345 s each on 16 vCPUs (AMD EPYC, Intel Xeon).", "r²SCAN optical spectrum in VASP, 4 runs (100 atoms): 377 to 693 s each on 16 vCPUs (AMD EPYC, Intel Xeon)."]}